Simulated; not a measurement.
{"formula": "TlLuTe2", "space_group": "R-3m", "property": "point defect", "of": {"defect": "interstitial H"}, "method": {"name": "DD-RSH-CAM supercell at one k-point, with the atoms held where r²SCAN+rVV10 left them after a search in PBEsol, and corrected for its size", "program": "VASP 6.6.1, with our DFT code for the band gap and the permittivities, and pydefect 0.10.1 for the correction", "known_error": "Hydrogen's levels were 0.13 eV from measured ones on average in eight semiconductors."}, "notes": ["Charges from +1 to −1 were calculated, in a supercell of 48 atoms whose images lie 12.1 Å apart. There, at one mean-value k-point, away from Γ, VASP relaxed eleven defect structures with PBEsol, and then, with r²SCAN+rVV10, the best at each charge that the defect held. A relaxation stops, often at its first step in the second functional, once it is predicted to gain under 4 meV more in the first or 8 meV in the second, and that gain is counted. One that runs out of steps may have up to 50 meV left. The size correction (after Kumagai and Oba) uses a static permittivity of 19 to 23 by axis.", "Only its likeliest places were calculated, so a lower one may have been missed. Only the nearest neighbours are listed, so longer bonds may be left out.", "A shallow level's depth isn't the hybrid's own, since the model takes its mass and permittivity from the study in r²SCAN.", "The remaining notes are on the crystal's structure and ground state.", "Without spin–orbit coupling, a narrow gap in r²SCAN+rVV10 of a compound of Sb, Te, Hg or Tl can be too wide as well as too narrow.", "With spin–orbit coupling a gap in r²SCAN+rVV10 is usually too narrow, so it needn't be nearer the real one than the gap without."], "caution": "Some of these results are doubtful; see the notes after them.", "structure": {"cell": {"a": 4.336, "c": 24.289}, "sites": [["Tl", "3a", 0, 0, 0], ["Lu", "3b", 0, 0, 0.5], ["Te", "6c", 0, 0, 0.2369]], "relaxed_in": "r²SCAN+rVV10", "starting_structure": "a calculated one from the Materials Project"}, "values": {"host_band_gap_eV": 1.0, "stable_charges": [0, -1], "transition_levels": [{"charges": "0/-1", "above_valence_band_eV": 0.0, "below_conduction_band_eV": 1.0, "kind": "shallow acceptor"}]}, "ground_state": {"method": "r²SCAN+rVV10", "program": "our DFT code", "energy_above_hull_meV_per_atom": 0, "magnetic_order": "none"}, "notes_on_the_results": {"notes": ["VASP then ran DD-RSH-CAM on two of the defect's structures and on the perfect cell, with the atoms held. Those are the states that were stable in r²SCAN or might become so, and the hybrid hasn't tested any other charge. The valence-band top is the perfect cell's highest level, moved by r²SCAN's step from its k-point to the true top, and the gap of 1.0 eV is DD-RSH-CAM's by our DFT code. These values leave out spin–orbit coupling, which narrows the ground state's gap by 0.14 eV. DD-RSH-CAM's share of exact exchange falls from 100% at short range to 11% at long range, which is the inverse of the crystal's electronic permittivity, and is half way between at 0.4 Å.", "As the Fermi level rises through the gap, the defect's charge goes from 0 to −1. (0/−1) is shallow: no deeper state of its hole was found, and a hydrogen-like model with a calculated band mass of 0.21 free-electron masses binds it by under 0.01 eV. No positive state was found to be stable in the gap.", "Counting from the valence-band top, the study from r²SCAN+rVV10's energies, in HSE06's gap of 1.0 eV, has (0/−1) shallow, under 0.01 eV from the valence-band top by a hydrogen-like model.", "At a charge of −1, it has 3 Lu at 2.23 Å and 1 Te at 2.67 Å.", "In DD-RSH-CAM some of the charge is in a band at a charge of 0, so that state is left out.", "These further numbers aren't settled. A state at a charge of 0 isn't counted, since some of the charge is in a band. If it is counted, then by DD-RSH-CAM's own states, at 0 and −1, (0/−1) lies 0.49 eV inside the valence band. The energy of so spread a hole depends on the cell. At its one k-point, the perfect crystal's highest filled level lies 0.78 eV below the valence-band top, and the hole gains up to 0.17 eV by exchange with itself."]}, "run_times": {"this_property": ["Our DFT code, r²SCAN DFPT permittivity and Born charges with their ground state (4 atoms, 108 k-points, 500-point k-mesh for the density and further k-points of its own for the field's response): 81 s on 4 vCPUs (Intel Xeon Platinum 8488C).", "Our DFT code, RPA@r²SCAN dielectric matrix at one q-point with its ground state (4 atoms, 4 k-points, 1,183 empty bands, 150 eV screening cutoff): 12 s on 16 vCPUs (Intel Xeon).", "Our DFT code, DD-RSH-CAM single point (4 atoms, 108 k-points): 18 s on 16 vCPUs (Intel Xeon).", "Our DFT code, DD-RSH-CAM's screened stand-in single point with band energies (4 atoms, 108 k-points, bands at 3 k-points): 44 s on 16 vCPUs (Intel Xeon).", "Our DFT code, r²SCAN single point, 2 runs (4 atoms): 6 s (81 k-points) and 7 s (338 k-points) on 4 vCPUs.", "Our DFT code, r²SCAN single point with band energies, 2 runs (4 atoms, 196 k-points): 7 s (bands at 14 k-points) and 10 s (bands at 99 k-points) on 4 vCPUs.", "Our DFT code, HSE06 single point with band energies (4 atoms, 108 k-points, bands at 3 k-points): 43 s on 16 vCPUs (Intel Xeon).", "Our DFT code, r²SCAN single point with band energies (4 atoms, 196 k-points, bands at 4 k-points): 11 s on 4 vCPUs (Intel Xeon).", "Our DFT code, r²SCAN DFPT Γ-point phonons, permittivity and Born charges with their ground state (4 atoms, 108 k-points, 256-point k-mesh for the density and further k-points of its own for the field's response): 3.2 min on 4 vCPUs (Intel Xeon).", "pydefect, finite-size charge corrections, 13 runs: 2 to 3 s each on 4 vCPUs (AMD EPYC), summing to 28 s.", "Its runs, timed or not, include those on the perfect crystal, and the semilocal search for the defect's structures."]}}